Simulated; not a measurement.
{"property": "formation energy and charge levels of a defect in a 2D semiconductor or insulator", "host": "monolayer SnS₂ (1T)", "formula": "SnS2", "defect": "Fe on a site of S", "symbol": "Fe_S", "series": ["Atoms on a site of S, in monolayer SnS₂, with what is put in changing", "Monolayers with Fe on the site of an anion, with the host changing"], "method": "Plane-wave PAW DFT in our DFT code, on a free-standing monolayer that repeats only in its plane, with no symmetry and no vibrations. r²SCAN+rVV10 made 95 rough relaxations in a cell of 36 sites at one k-point, from different sites, remade bonds, random moves and net spins, and from the lowest neutral shapes among 120 relaxations in a learned potential. The search had no starts from the learned potential PET-MAD. In 3,051 other cases its starts gave a neutral form over 0.1 eV (4% of a typical gap) below the other first starts' in 1.0%, and such a form of another defect in 2.4%. That test covered only neutral states. r²SCAN+rVV10 relaxed the lowest few at each charge in the main cell of 108 sites at Γ, and HSE06, which has no dispersion here, relaxed the lowest few of those, and each charge's shape at the next. r²SCAN+rVV10 also tried HSE06's lowest. rev-vdW-DF2 relaxed only r²SCAN+rVV10's lowest, or failing that HSE06's. Each of these three functionals has its own lattice, which is held. Forces were brought under 0.025 eV/Å. The charges from −2 to +2 were tried. The screened hybrid is a single point on HSE06's structure. It is r²SCAN with a share of exact exchange that follows the sheet's calculated screening, from 13% at short range to 100% at long range. Spin–orbit coupling is only in the values that name it, which are single points with any moment along the normal. Each listed charge's lowest state in the main cell was tested by our DFT code's search for lower electronic states. A charged cell is corrected to a lone defect by our own form of the dielectric-slab correction (after Komsa and others, Phys. Rev. X 4, 031044), with r²SCAN+rVV10's static polarisabilities and the far atoms' potentials.", "lab_check_and_known_error": "This kind missed its lab check for levels, sites and ionisation energies, and passed it for the type of doping. The levels were measured by tunnelling in Mo and W dichalcogenides on substrates, while these sheets are free, and are themselves uncertain by 0.1 to 0.35 eV. With spin–orbit shifts added, HSE06's one-electron levels missed 21 measured depths by 0.30 eV on average (14% of the gap, against a mark of 10%), mostly by being shallower, and ordered 87% of clearly different pairs rightly. Its charge transition levels missed 12 by 0.29 eV (15%), the screened hybrid's by 0.27 (14%), and both ordered only 55% rightly. HSE06 had the measured type of doping in 24 of 26 cases, and the site, shape or spin in 10 of 14, some of them measured on thicker crystals, and two hosts' ionisation energies missed by 3% on average. Before doubtful measurements were set aside those were 25 of 29, 10 of 15 and, for three hosts, 6%. No formation energy was checked against a measurement. In r²SCAN+rVV10, and mostly in Mo and W dichalcogenides, a cell about twice as large moved formation energies and levels by 0.02 eV on average (under 1% of the mean energy or gap), though a shallow carrier's can move by 0.2. In that functional VASP repeated 49 formation energies to 0.02 eV on average (0.7% of their mean size), and 99 levels to under 0.01 eV (0.3% of the gap). In 59 cases from across this kind, a search with three times the starts found an HSE06 state that was over 0.1 eV lower (4% of a typical gap) at 10 of 195 charges, by up to 0.85 eV, though at none in a Mo or W dichalcogenide.", "definitions": "A defect counts as named while its guests stay near their sites and no other atom leaves its own by most of a bond. Other defects of the same atoms, such as swaps, weren't searched in full. Charge transition levels are thermodynamic, between the lowest shapes and spins found at each charge, and include the weakly screened energy of charging a sheet in vacuum. Of the band gaps, only the screened hybrid's and G₀W₀'s have that energy too, so a level just beyond another method's edge (a negative depth) can be inside a free sheet's gap. The screened hybrid's depths can be a few tenths of an eV too large, as its gap is mostly wider than G₀W₀'s and lacks spin–orbit coupling. A substrate or a dielectric would narrow the gap, and make donors and acceptors shallower. A carrier spreads over the cell if its mean weight on the outer half of the atoms is over 60% of that on all. A charge that is only such a carrier isn't counted, and a method that doesn't hold a charge has no value for its levels. A defect that is positive at mid-gap acts as a donor, and one that is negative as an acceptor, while a neutral one may still be a deep trap. There two charges are given where a level lies within 0.1 eV, and a neutral defect's spread carrier counts as given up. The screening length is 2π times the in-plane polarisability. One-electron levels are Kohn–Sham eigenvalues above that method's valence band, aligned by the far atoms with no charge correction. They're among the ten bands on either side of the last filled one, less those that spread over the cell. Without spin or spin–orbit coupling each holds two electrons. HSE06's solid reservoirs have r²SCAN+rVV10's cells, which are scaled to its own minimum unless they hold layers, chains or molecules. In a limit that is rich in one of the host's elements, the monolayer sets the other's, and no further compound is considered. A method in which the monolayer is unstable against its elements has no such limits. Heights count from the bent sheet, and nearest atoms are in Å from the defect's middle, with z along the normal. Moments are Hirshfeld's. A small v is a vacancy.", "notes": ["The functionals differ over magnetic metals, and HSE06 suits them least, so formation energies from metallic Fe are less sure, though the levels don't rest on that. In HSE06, r²SCAN+rVV10 and rev-vdW-DF2 that metal has 2.9, 2.6 and 2.1 μB, and a cohesion of 3.3, 4.9 and 5.0 eV an atom.", "In HSE06 neutral Fe_S is metastable, since the same atoms are lower as another defect, which is described at the end. No barrier between them was calculated, and no other neutral value is of that form.", "Fe_S(+2) bends or strains the whole cell, so its energy depends on the cell's size.", "At the charge 0 the atoms ended as another defect than HSE06's, or didn't settle, in r²SCAN+rVV10, rev-vdW-DF2 and r²SCAN+rVV10 with spin–orbit coupling, so those values are left out.", "At the charge -2, HSE06 didn't hold a further electron at the defect, though a run held it with the same atoms as another defect.", "The charge +3 wasn't tried, and may be stable too."], "host_values": {"lattice_constants_Å": {"HSE06": [3.66], "r²SCAN+rVV10": [3.655], "rev-vdW-DF2": [3.683]}, "bonds_in_HSE06_Å": {"Sn–S": [2.56]}, "band_gap_eV": {"HSE06": 2.52, "screened hybrid": 3.58, "r²SCAN+rVV10": 1.95, "rev-vdW-DF2": 1.48, "r²SCAN+rVV10 with spin–orbit coupling": 1.96, "G₀W₀ from r²SCAN, on HSE06's structure": 3.38}, "valence_band_from_the_vacuum_eV": {"HSE06": -7.44, "screened hybrid": -8.03, "r²SCAN+rVV10": -7.11, "rev-vdW-DF2": -6.95, "r²SCAN+rVV10 with spin–orbit coupling": -7.11}, "static_screening_length_in_r²SCAN+rVV10_Å": 46.2, "carriers_trapped_by_the_perfect_sheet": {"about": "In the same cells and methods, the sheet with no defect was searched for a pair of holes or of electrons that traps itself, from joined atoms and broken bonds, and in HSE06 for a single carrier, from a few distortions. A positive depth means that they are lower trapped than in the band, and a negative one that the state is metastable. No barrier to trapping was calculated, and none of this was checked against a measurement.", "states": [{"carriers": "two holes", "structure_in_HSE06": "Of the host's atoms, these have drawn together: S–S from 3.66 to 2.11 Å. Of the host's atoms, these have drawn apart: S–Sn from 2.56 to 3.73 Å and S–Sn from 2.56 to 3.74 Å. The sheet bends by 0.2 Å across the cell.", "transition": "(+2/0)", "above_the_valence_band_eV": {"HSE06": 0.08, "screened hybrid": 0.51, "r²SCAN+rVV10": -0.37}}]}, "formation_energy_eV_per_formula_unit": {"HSE06": -1.36, "r²SCAN+rVV10": -1.38, "rev-vdW-DF2": -1.11}}, "formation_energy_when_neutral_eV": {"caution": "Some of these results are doubtful; see the notes after them.", "from bcc Fe and α-S": {"HSE06": 2.68}, "on the two limits": "They are lower bounds, since a guest's own compounds with the host's elements may form first, which can raise them by several eV.", "Sn-rich, with Fe from bcc Fe": {"HSE06": 2.0}, "S-rich, with Fe from bcc Fe": {"HSE06": 2.68}, "notes_on_the_results": {"caution": ["At the charge 0 the same atoms were 0.8 eV lower as another defect, in HSE06, which isn't counted."]}}, "charge_with_the_Fermi_level_at_mid_gap": {"HSE06": "+1", "screened hybrid": "+1"}, "charges_stable_within_the_gap": {"HSE06": [2, 1, 0, -1], "screened hybrid": [2, 1, 0, -1]}, "charge_transition_levels": [{"transition": "(+2/+1)", "caution": "Some of these results are doubtful; see the notes after them.", "from_the_vacuum_eV": {"HSE06": -6.73, "screened hybrid": -6.92, "r²SCAN+rVV10": -7.06, "rev-vdW-DF2": -7.12, "r²SCAN+rVV10 with spin–orbit coupling": -7.05}, "above_the_valence_band_eV": {"HSE06": 0.71, "screened hybrid": 1.1, "r²SCAN+rVV10": 0.06, "rev-vdW-DF2": -0.18, "r²SCAN+rVV10 with spin–orbit coupling": 0.06}, "below_the_conduction_band_eV": {"HSE06": 1.81, "screened hybrid": 2.48, "r²SCAN+rVV10": 1.9, "rev-vdW-DF2": 1.66, "r²SCAN+rVV10 with spin–orbit coupling": 1.9}, "notes_on_the_results": {"caution": ["At the charge +2 the same atoms were 0.5 eV lower as another defect, in r²SCAN+rVV10's rough search, which isn't counted."]}}, {"transition": "(+1/0)", "caution": "Some of these results are doubtful; see the notes after them.", "from_the_vacuum_eV": {"HSE06": -5.85, "screened hybrid": -5.82}, "above_the_valence_band_eV": {"HSE06": 1.59, "screened hybrid": 2.21}, "below_the_conduction_band_eV": {"HSE06": 0.93, "screened hybrid": 1.38}, "notes_on_the_results": {"caution": ["At the charge 0 the same atoms were 0.8 eV lower as another defect, in HSE06, which isn't counted."]}}, {"transition": "(0/-1)", "caution": "Some of these results are doubtful; see the notes after them.", "from_the_vacuum_eV": {"HSE06": -5.17, "screened hybrid": -5.33}, "above_the_valence_band_eV": {"HSE06": 2.27, "screened hybrid": 2.69}, "below_the_conduction_band_eV": {"HSE06": 0.25, "screened hybrid": 0.89}, "notes_on_the_results": {"caution": ["At the charge 0 the same atoms were 0.8 eV lower as another defect, in HSE06, which isn't counted. At the charge -1 the same atoms were 0.5 eV lower as another defect, in r²SCAN+rVV10's rough search, which isn't counted."]}}], "agreement_of_the_methods": "HSE06 and screened hybrid agree on its charge at mid-gap. From the vacuum, the 4 functionals' (+2/+1) levels span 0.39 eV, or 15% of HSE06's gap. From the vacuum, the 2 functionals' (+1/0) levels span 0.03 eV, or 1% of HSE06's gap. From the vacuum, the 2 functionals' (0/-1) levels span 0.16 eV, or 6% of HSE06's gap.", "states": [{"charge": 2, "method": "HSE06", "net_spin_μB": 4, "structure": "One Sn lies 1.36 Å along the normal and 0.38 Å sideways from a site of Sn, with 4 S at 2.36, 2.38, 2.40 and 2.52 Å and 1 Fe at 2.89 Å. From it, that site's other neighbours are 1 S at 4.09 Å. One Fe lies 1.04 Å along the normal and 0.95 Å sideways from a site of Sn, with 3 S at 2.30 and 2.50 (×2) Å and 2 Sn at 2.77 and 2.89 Å. A site of S is empty, and around it Sn–Sn is 4.04 Å, against 3.66 Å in the perfect sheet. Those two sites are 2.56 Å apart. Of the host's atoms, these have drawn apart: S–Sn from 2.56 to 3.10 Å. The sheet bends by 0.6 Å across the cell.", "largest_moments_μB": ["Fe 3.58", "S 0.10", "S 0.09"], "Bader_charges_e": ["Sn +1.59", "Fe +0.98"], "one_electron_levels_in_the_gap_eV": {"HSE06": ["0.54: up, filled, 64% on S, 25% on Sn, 11% on Fe", "0.32: down, filled, 67% on S, 22% on Sn, 11% on Fe", "2.34: down, empty, 60% on S, 32% on Sn, 8% on Fe"], "r²SCAN+rVV10 with spin–orbit coupling": ["0.20: filled", "0.39: filled", "0.51: filled", "1.48: empty", "1.81 (×3): empty", "1.95: empty"]}, "charge_correction_eV": 2.49, "nearest_atoms": ["Sn 0.52 0.78 -1.55", "Fe 0.32 -0.53 1.02", "S 0.35 1.94 0.68", "Sn -1.41 -2.68 0.87", "S 2.52 -0.71 1.69", "S 0.56 -1.55 -1.24", "S 2.71 1.58 -2.02", "S -1.61 1.60 -2.29", "Sn -3.51 0.44 -0.60", "Sn 2.50 -2.86 0.41", "S -3.06 -1.78 -1.33", "S -3.09 2.33 0.93", "S 0.74 -3.89 1.91", "Sn -1.42 3.55 -0.53", "Sn 2.45 3.60 -0.42", "S -5.01 -0.49 1.27", "Sn 4.25 0.33 0.02", "S 0.54 4.57 -1.76", "S -3.42 -3.82 1.84"], "next_states_found": [{"higher_by_eV": {"HSE06": 0.16}, "net_spin_μB": 4, "structure": "One Fe lies 0.31 Å beyond the sheet's outer plane of atoms, bridging two atoms, with 2 S at 2.30 and 2.34 Å and 2 Sn at 2.85 and 2.99 Å. A site of S is empty, and around it Sn–Sn is 3.96, 4.05 and 4.08 Å, against 3.66 Å in the perfect sheet. Of the host's atoms, these have drawn apart: S–Sn from 2.56 to 3.13 Å and S–Sn from 2.56 to 3.67 Å. The sheet bends by 0.5 Å across the cell."}]}, {"charge": 1, "method": "HSE06", "net_spin_μB": 3, "structure": "One Fe lies 0.24 Å beyond the sheet's outer plane of atoms, with 2 S at 2.27 Å and 2 Sn at 2.60 and 3.23 Å. A site of S is empty, and around it Sn–Sn is 3.67, 3.85 and 4.02 Å, against 3.66 Å in the perfect sheet. Of the host's atoms, these have drawn apart: S–Sn from 2.56 to 3.15 Å and S–Sn from 2.56 to 3.23 Å. The sheet bends by 0.3 Å across the cell.", "largest_moments_μB": ["Fe 3.26", "Sn -0.13", "S -0.06"], "Bader_charges_e": ["Fe +0.75"], "one_electron_levels_in_the_gap_eV": {"HSE06": ["0.58: up, filled, 64% on S, 25% on Sn, 10% on Fe", "2.15: up, empty, 57% on S, 33% on Sn, 11% on Fe", "0.17: down, filled, 59% on S, 33% on Fe, 8% on Sn", "0.61: down, filled, 59% on S, 26% on Sn, 16% on Fe"], "r²SCAN+rVV10 with spin–orbit coupling": ["0.05: filled", "0.34: filled", "0.49: filled", "0.89: filled", "1.72: empty", "1.85: empty"]}, "charge_correction_eV": 0.66, "nearest_atoms": ["Fe 0.80 0.39 1.48", "Sn -0.70 -2.27 0.42", "S 2.89 -0.48 1.37", "S 0.93 2.66 1.25", "Sn 1.08 0.56 -1.10", "Sn -2.90 0.73 -0.56", "S -2.59 2.57 1.11", "S -2.70 -3.46 1.61", "S -2.61 -1.46 -1.51", "S -4.43 -0.26 1.26", "S 1.26 -3.60 1.58", "S 1.21 -1.70 -1.82", "Sn 2.91 -2.59 -0.07"], "next_states_found": [{"higher_by_eV": {"HSE06": 0.23}, "net_spin_μB": 3, "structure": "One Fe lies 0.08 Å inwards and 1.10 Å sideways from a site of S, with 2 S at 2.46 Å and 3 Sn at 2.71 (×2) and 3.04 Å. The sheet bends by 0.2 Å across the cell."}, {"higher_by_eV": {"HSE06": 0.26}, "net_spin_μB": 3, "structure": "One Sn lies 1.39 Å along the normal and 0.44 Å sideways from a site of Sn, with 4 S at 2.37 (×3) and 2.54 Å and 1 Fe at 2.82 Å. From it, that site's other neighbours are 1 S at 3.93 Å. One Fe lies 0.94 Å along the normal and 0.98 Å sideways from a site of Sn, with 3 S at 2.37, 2.48 and 2.55 Å and 2 Sn at 2.72 and 2.82 Å. A site of S is empty, and around it Sn–Sn is 3.56 Å, against 3.66 Å in the perfect sheet. Those two sites are 2.56 Å apart. Of the host's atoms, these have drawn apart: S–Sn from 2.56 to 3.06 Å. The sheet bends by 0.5 Å across the cell."}]}, {"charge": 0, "method": "HSE06", "net_spin_μB": 4, "structure": "One Sn lies 1.44 Å along the normal and 0.50 Å sideways from a site of Sn, with 4 S at 2.35, 2.37, 2.39 and 2.57 Å and 1 Fe at 2.82 Å. From it, that site's other neighbours are 1 S at 3.93 Å. One Fe lies 0.85 Å along the normal and 1.00 Å sideways from a site of Sn, with 3 S at 2.41, 2.49 and 2.54 Å and 3 Sn at 2.76, 2.82 and 3.19 Å. A site of S is empty, and around it Sn–Sn is 3.39 Å, against 3.66 Å in the perfect sheet. Those two sites are 2.56 Å apart. Of the host's atoms, these have drawn apart: S–Sn from 2.56 to 3.08 Å and S–Sn from 2.56 to 3.28 Å. The sheet bends by 0.5 Å across the cell.", "largest_moments_μB": ["Fe 3.54", "S 0.08", "S 0.08"], "Bader_charges_e": ["Sn +1.56", "Fe +0.91"], "one_electron_levels_in_the_gap_eV": {"HSE06": ["0.09: up, filled, 91% on S, 8% on Sn", "0.68: up, filled, 67% on S, 21% on Sn, 12% on Fe", "1.27: up, filled, 61% on S, 34% on Sn, 5% on Fe", "0.09: down, filled, 91% on S, 9% on Sn", "0.55: down, filled, 68% on S, 20% on Sn, 12% on Fe", "0.91: down, filled, 60% on S, 27% on Sn, 12% on Fe"]}, "nearest_atoms": ["Sn -1.03 0.07 -1.69", "Fe 0.40 0.31 0.72", "S -1.97 -0.60 0.60", "Sn 3.14 0.13 0.44", "S -0.92 -2.14 -2.47", "S 1.03 1.23 -1.51", "S -2.80 1.65 -2.04", "S -0.57 2.40 1.44", "Sn 1.26 -2.65 -0.07", "Sn 1.25 3.59 0.22", "Sn -2.41 -2.95 -0.52", "Sn -4.34 0.35 -0.38", "S 3.02 -3.86 1.47", "S 3.02 2.66 1.70", "Sn -2.39 3.52 -0.08", "S 3.34 -1.74 -1.42", "S -4.35 -1.77 -1.75", "S -0.85 -3.92 1.18", "S 5.08 -0.84 1.73"], "next_states_found": [{"higher_by_eV": {"HSE06": 0.12}, "net_spin_μB": 2, "structure": "One Fe lies 1.34 Å sideways from a site of S, with 2 S at 2.36 Å and 3 Sn at 2.58 and 3.08 (×2) Å. Of the host's atoms, these have drawn apart: S–Sn from 2.56 to 3.10 Å (×2). The sheet bends by 0.3 Å across the cell. Its moments are opposed (a broken-symmetry state), so this isn't a true gap between multiplets."}]}, {"charge": -1, "method": "HSE06", "net_spin_μB": 3, "structure": "One Sn lies 1.17 Å along the normal from a site of Sn, with 3 S at 2.40 (×2) and 2.43 Å and 1 Fe at 2.60 Å. From it, that site's other neighbours are 2 S at 3.20 Å. One Fe lies 1.32 Å from the sheet's middle plane, with 2 S at 2.35 Å and 3 Sn at 2.60 and 3.10 (×2) Å. A site of S is empty, and around it Sn–Sn is 3.40 Å, against 3.66 Å in the perfect sheet. Those two sites are 2.56 Å apart. Of the host's atoms, these have drawn apart: S–Sn from 2.56 to 3.06 Å and S–Sn from 2.56 to 3.07 Å. The sheet bends by 0.2 Å across the cell.", "largest_moments_μB": ["Fe 3.23", "Sn -0.15", "S -0.07", "S -0.07"], "Bader_charges_e": ["Sn +1.38", "Fe +0.69"], "one_electron_levels_in_the_gap_eV": {"HSE06": ["0.15: up, filled, 92% on S, 8% on Sn", "0.59: up, filled, 68% on S, 20% on Sn, 12% on Fe", "1.52: up, filled, 62% on S, 34% on Sn", "2.42: up, empty, 59% on S, 33% on Sn, 7% on Fe", "0.13: down, filled, 91% on S, 8% on Sn", "0.28: down, filled, 50% on S, 35% on Fe, 15% on Sn", "0.37: down, filled, 50% on Fe, 42% on S, 8% on Sn", "0.67: down, filled, 58% on S, 22% on Fe, 20% on Sn", "1.21: down, filled, 62% on S, 31% on Sn, 7% on Fe"], "r²SCAN+rVV10 with spin–orbit coupling": ["0.05: filled", "0.12 (×2): filled", "0.15: filled", "0.21: filled", "0.48: filled", "0.53: filled", "1.07: filled", "1.16: filled", "1.51: filled"]}, "charge_correction_eV": 0.55, "nearest_atoms": ["Sn -0.79 0.46 -1.34", "Fe -0.22 0.13 1.17", "S -2.45 -0.62 1.17", "S -0.69 2.43 1.17", "Sn 1.00 -2.54 0.17", "Sn 2.69 0.40 0.16", "S 1.08 1.78 -2.05", "S -1.00 -1.83 -2.05", "S -2.86 1.65 -1.81", "Sn -4.44 0.44 -0.11", "Sn -2.60 3.63 -0.11", "S 2.95 -1.70 -1.43", "Sn -2.61 -2.74 -0.21", "S 4.69 -0.60 1.59", "Sn 1.07 3.63 -0.21", "S 2.87 -3.77 1.59", "S 2.80 2.84 1.44", "S -1.06 -3.85 1.44"], "next_states_found": [{"higher_by_eV": {"HSE06": 0.35}, "net_spin_μB": 5, "structure": "One Sn lies 1.22 Å along the normal and 0.13 Å sideways from a site of Sn, with 3 S at 2.44 (×2) and 2.49 Å and 1 Fe at 2.62 Å. From it, that site's other neighbours are 2 S at 3.36 Å. One Fe lies 1.33 Å from the sheet's middle plane, with 2 S at 2.38 Å and 3 Sn at 2.62 and 3.11 (×2) Å. A site of S is empty, and around it Sn–Sn is 3.43 Å, against 3.66 Å in the perfect sheet. Those two sites are 2.56 Å apart. Of the host's atoms, these have drawn apart: S–Sn from 2.56 to 3.03 Å (×2). The sheet bends by 0.2 Å across the cell."}, {"higher_by_eV": {"HSE06": 0.38}, "net_spin_μB": 5, "structure": "One Sn lies 1.56 Å along the normal and 0.61 Å sideways from a site of Sn, with 4 S at 2.34, 2.38 (×2) and 2.57 Å and 1 Fe at 2.90 Å. From it, that site's other neighbours are 1 S at 4.21 Å. One Fe lies 0.74 Å along the normal and 0.99 Å sideways from a site of Sn, with 3 S at 2.35, 2.43 and 2.56 Å and 3 Sn at 2.76, 2.90 and 3.20 Å. A site of S is empty, and around it Sn–Sn is 3.40 Å, against 3.66 Å in the perfect sheet. Those two sites are 2.56 Å apart. Of the host's atoms, these have drawn apart: S–Sn from 2.56 to 3.04 Å, S–Sn from 2.56 to 3.13 Å, S–Sn from 2.56 to 3.22 Å and S–Sn from 2.56 to 3.30 Å. The sheet bends by 0.6 Å across the cell."}]}], "lowest_neutral_shapes_of_the_search": [{"method": "r²SCAN+rVV10, roughly, in the small cell", "above_the_lowest_eV": 0.0, "net_spin_μB": 2, "structure": "One Fe lies 0.08 Å inwards and 1.30 Å sideways from a site of S, with 2 S at 2.29 Å and 3 Sn at 2.54, 2.96 and 2.99 Å. Of the host's atoms, these have drawn apart: S–Sn from 2.57 to 3.05 Å and S–Sn from 2.57 to 3.06 Å. The sheet bends by 0.2 Å across the cell."}, {"method": "r²SCAN+rVV10, roughly, in the small cell", "above_the_lowest_eV": 0.29, "net_spin_μB": 4, "structure": "One Sn lies 1.40 Å along the normal and 0.46 Å sideways from a site of Sn, with 4 S at 2.36, 2.39, 2.43 and 2.69 Å and 1 Fe at 2.60 Å. From it, that site's other neighbours are 1 S at 3.82 Å. One Fe lies 0.76 Å along the normal and 0.94 Å sideways from a site of Sn, with 3 S at 2.37, 2.48 and 2.52 Å and 3 Sn at 2.60, 2.73 and 3.14 Å. A site of S is empty, and around it Sn–Sn is 3.36 Å, against 3.66 Å in the perfect sheet. Those two sites are 2.58 Å apart. Of the host's atoms, these have drawn apart: S–Sn from 2.57 to 3.12 Å. The sheet bends by 0.2 Å across the cell."}, {"method": "r²SCAN+rVV10, roughly, in the small cell", "above_the_lowest_eV": 0.34, "net_spin_μB": 2, "structure": "One Fe lies 0.96 Å from the sheet's middle plane, in a hollow, with 3 S at 2.45 (×2) and 2.54 Å and 4 Sn at 2.51 (×2) and 2.99 (×2) Å. A site of S is empty, and around it Sn–Sn is 3.30 (×2) and 4.12 Å, against 3.66 Å in the perfect sheet. Of the host's atoms, these have drawn apart: S–Sn from 2.57 to 3.39 Å."}, {"method": "r²SCAN+rVV10, roughly, in the small cell", "above_the_lowest_eV": 1.09, "net_spin_μB": 0, "structure": "One Sn lies 1.45 Å along the normal and 0.46 Å sideways from a site of Sn, with 4 S at 2.36, 2.39, 2.44 and 2.74 Å and 1 Fe at 2.45 Å. From it, that site's other neighbours are 1 S at 3.60 Å. One Fe lies 0.62 Å along the normal and 0.87 Å sideways from a site of Sn, with 3 S at 2.24, 2.28 and 2.41 Å and 3 Sn at 2.45, 2.74 and 2.88 Å. A site of S is empty, and around it Sn–Sn is 3.34 Å, against 3.66 Å in the perfect sheet. Around a taken site of Sn, S–S has closed from 3.66 to 3.15 Å. Those two sites are 2.57 Å apart. Of the host's atoms, these have drawn apart: S–Sn from 2.57 to 3.09 Å. The sheet bends by 0.2 Å across the cell."}], "the_same_neutral_atoms_as_another_defect": {"lower_by_eV": {"HSE06": 0.83}, "method": "HSE06", "net_spin_μB": 2, "structure": "One Fe lies 2.35 Å inwards and 0.13 Å sideways from a site of S, with 3 S at 2.30 and 2.37 (×2) Å and 3 Sn at 2.50 (×2) and 2.56 Å. Of the host's atoms, these have drawn apart: S–Sn from 2.56 to 3.10 Å and S–Sn from 2.56 to 3.11 Å."}, "run_times": ["r²SCAN+rVV10 single point in our DFT code (36 atoms): 12 s on 4 vCPUs (AMD EPYC).", "r²SCAN+rVV10 rough relaxations of the search, up to eight in turn, in our DFT code, 21 runs (36 atoms): 103 to 1,284 s each on 4 vCPUs (AMD EPYC 9755).", "relaxations with a learned potential, and not DFT (36 atoms): 3 s on one shared H100.", "r²SCAN+rVV10 single point in our DFT code, 6 runs (108 atoms): 35 to 237 s each on 16 vCPUs (AMD EPYC, AMD EPYC 9755, Intel Xeon 6975P-C, Intel Xeon Platinum 8488C).", "r²SCAN+rVV10 relaxation in our DFT code, 15 runs (108 atoms): 320 to 1,082 s each on 16 vCPUs (AMD EPYC 9755, Intel Xeon Platinum 8488C).", "HSE06 single point in our DFT code (108 atoms): 14 s on one H100.", "HSE06 relaxation in our DFT code, 22 runs (108 atoms): 21 to 67 s each on one H100.", "r²SCAN+rVV10 search for a lower electronic state in our DFT code, 6 runs (108 atoms): 409 to 703 s each on 16 vCPUs (AMD EPYC 9755, Intel Xeon 6975P-C).", "HSE06 search for a lower electronic state in our DFT code, 5 runs (108 atoms): 51 to 85 s each on one H100.", "screened hybrid single point in our DFT code (108 atoms): 28 s on one H200.", "screened hybrid single point with a search for a lower electronic state in our DFT code, 4 runs (108 atoms): 158 to 174 s each on one H100.", "rev-vdW-DF2 single point in our DFT code (108 atoms): 23 s on 16 vCPUs (AMD EPYC).", "rev-vdW-DF2 relaxation with a search for a lower electronic state in our DFT code, 4 runs (108 atoms): 264 to 543 s each on 16 vCPUs (AMD EPYC 9755, Intel Xeon 6975P-C).", "r²SCAN+rVV10 spin–orbit single point in our DFT code (108 atoms): 14 s on one H200.", "r²SCAN+rVV10 spin–orbit single point with a search for a lower electronic state in our DFT code, 4 runs (108 atoms): 37 to 55 s each on one H100."]}